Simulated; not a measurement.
{"formula": "Hf5ZnSb3", "space_group": "P6_3/mcm", "property": "relaxed structure and formation energy", "method": {"name": "r²SCAN", "program": "dft", "known_error": "On compounds other than oxides and halides in our tests, it missed measured formation enthalpies by 0.06 eV per atom and volumes by 1.6% on average. Its competing phases and elements may have used one too. Put on one zero, their energies agreed within 0.13 meV per atom in nine of ten, but about one magnetic run in fifty ended in another state."}, "notes": ["A learned potential took the relaxation's first steps, and DFT finished it. No distortion of lower symmetry was looked for, except any that an order of spins or orbitals brings, so the crystal may be unstable against one.", "The values with spin–orbit coupling rest on a further run, with no atom moved. All the others leave it out.", "The hull is built from a list of measured and predicted phases of these elements, in the same method. Most of those were relaxed by a learned potential and then loosely by DFT, which in a few left the potential's cell as it was.", "In our tests the cohesive energies of 22 transition metals missed by 0.4 eV per atom on average, and a compound carries its elements' errors in proportion.", "The states at the Fermi level are averaged over about 0.1 eV.", "A label such as Hf1 counts that element's sites, in the structure's order.", "The formation energy is relative to hcp Hf, hcp Zn and rhombohedral Sb.", "Our list of phases has no other structure of this formula, so none was compared."], "values": {"formation_energy_eV_per_atom": -0.567, "energy_above_hull_meV_per_atom": 0, "cohesive_energy_eV_per_atom": 5.11, "band_gap_eV": 0.0, "states_at_fermi_level_per_eV_per_atom": 0.41, "unenhanced_sommerfeld_coefficient_mJ_per_K2_per_mol_of_atoms": 0.96, "density_g_per_cm3": 12.05, "volume_Å3_per_atom": 20.25, "magnetic_order": "none", "formation_energy_with_spin_orbit_eV_per_atom": -0.569, "band_gap_with_spin_orbit_eV": 0.0, "states_at_fermi_level_with_spin_orbit_per_eV_per_atom": 0.41, "dimensions_of_bonding": 3, "is_polar": false, "nearest_neighbours_Å": {"Hf–Zn": 2.71, "Hf–Hf": 2.87, "Hf–Sb": 2.93}, "neighbours": {"Hf1": "8 Hf (2 at 2.87 and 6 at 3.48 Å) and 6 Sb at 3.02 Å", "Hf2": "2 Zn at 2.71 Å, 5 Sb (2 at 2.93, 1 at 2.96 and 2 at 3.05 Å) and 8 Hf (4 at 3.48 and 4 at 3.68 Å)", "Zn": "6 Hf at 2.71 Å and 2 Zn at 2.87 Å", "Sb": "9 Hf at 2.93 to 3.05 Å and 2 Sb at 3.47 Å"}, "shortest_distances_of_other_pairs_Å": {"Zn–Sb": 3.6}, "lowest_mixture_of_other_formulas": [{"formula": "Hf10ZnSb5", "space_group": "I422", "share_of_atoms": 0.593, "formation_energy_eV_per_atom": -0.548, "structure_is_by_analogy": true}, {"formula": "HfSb", "space_group": "Cmcm", "share_of_atoms": 0.296, "formation_energy_eV_per_atom": -0.624, "structure_is_from": "the Materials Project"}, {"formula": "HfZn2", "space_group": "Fd-3m", "share_of_atoms": 0.111, "formation_energy_eV_per_atom": -0.288, "structure_is_from": "the Materials Project"}], "energy_above_that_mixture_meV_per_atom": -25}, "structure": {"cell": {"a": 8.557, "c": 5.748}, "sites": [["Hf", "4d", "1/3", "2/3", 0], ["Hf", "6g", 0.2679, 0, 0.25], ["Zn", "2b", 0, 0, 0], ["Sb", "6g", 0.6137, 0, 0.25]], "relaxed_in": "r²SCAN", "before_relaxation": {"source": "a calculated one from the Materials Project", "space_group": "P6_3/mcm", "cell": {"a": 8.551, "c": 5.74}, "sites": [["Hf", "4d", "1/3", "2/3", 0], ["Hf", "6g", 0.2678, 0, 0.25], ["Zn", "2b", 0, 0, 0], ["Sb", "6g", 0.6133, 0, 0.25]]}}, "notes_on_the_results": {"notes": ["The relaxed crystal is itself among the listed phases, one from the Materials Project, and the Materials Project or the COD lists a sample in its space group.", "No lower state came from starting with parallel spins."]}, "run_times": {"relaxation_and_ground_state": ["r²SCAN single point, 4 runs (18 atoms): from 19 s (96 k-points, light settings) to 39 s (36 k-points, spin-polarised) on 4 vCPUs (AMD EPYC), summing to 2.2 min.", "r²SCAN single point (18 atoms, 324 k-points): 14 s on 16 vCPUs (AMD EPYC).", "r²SCAN relaxation (18 atoms, 175 k-points, 5 steps): 15 s on 16 vCPUs (AMD EPYC).", "r²SCAN single point with band energies (18 atoms, 175 k-points, bands at 78 k-points): 35 s on 16 vCPUs (AMD EPYC).", "r²SCAN single point with density of states (18 atoms, 80 k-points, 640-point k-mesh for the density of states): 14 s on 16 vCPUs (AMD EPYC).", "r²SCAN+SOC single point with density of states (18 atoms, 80 k-points, 640-point k-mesh for the density of states): 1.8 min on 16 vCPUs (AMD EPYC).", "Together these used 59 vCPU-minutes."]}}